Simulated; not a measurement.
{"formula": "NaMgCoH6", "space_group": "F-43m", "property": "spin–orbit splittings at the band edges", "method": {"name": "r²SCAN with spin–orbit coupling", "program": "dft", "known_error": "In our tests on 11 semiconductors with no atom heavier than tellurium, r²SCAN's split-off energies were typically 5% under the measured ones (in Carrier and Wei, arXiv:cond-mat/0403409), while its gaps are usually too narrow, and its spin splittings have had only one test against measurement (Sakano et al., arXiv:1205.3005)."}, "notes": ["The bands, and so the gap, were made self-consistent with spin–orbit coupling, with no atom moved.", "The remaining notes are on the crystal's structure and ground state.", "The gap in r²SCAN is typically 20 to 30% too narrow, by our tests."], "values": {"r²SCAN_gap_without_the_coupling_eV": 2.73, "r²SCAN_gap_with_the_coupling_eV": 2.69, "valence_top_at": "X", "conduction_bottom_at": "X", "valence_spin_splitting_meV": 0, "valence_spin_splitting_coefficient_α_eV_Å": "under 0.05", "conduction_spin_splitting_meV": 0, "conduction_spin_splitting_coefficient_α_eV_Å": "under 0.05"}, "structure": {"cell": {"a": 6.561}, "sites": [["Na", "4a", 0, 0, 0], ["Mg", "4b", 0.5, 0.5, 0.5], ["Co", "4c", 0.25, 0.25, 0.25], ["H", "24g", 0.0189, 0.25, 0.25]], "relaxed_in": "r²SCAN", "starting_structure": "a calculated one, made by putting other elements into a structure from the Materials Project or the Crystallography Open Database and relaxing it with the learned potential PET-OMat"}, "ground_state": {"method": "r²SCAN", "program": "dft", "energy_above_hull_meV_per_atom": 0, "magnetic_order": "none"}, "notes_on_the_results": {"notes": ["Without the coupling, neither edge is a threefold level that lies clear of the other bands, so no split-off energy is given.", "Spins at the valence edge: the band's two branches lie within 1 meV of each other. Near X they have no splitting that is linear in k, or one with a coefficient under 0.05 eV Å. The fit gives about 0.007, which is too small to be resolved here.", "Spins at the conduction edge: the band's two branches lie within 1 meV of each other. Near X they have no splitting that is linear in k, or one with a coefficient under 0.05 eV Å. The fit gives about 0.005, which is too small to be resolved here."]}, "run_times": {"this_property": ["r²SCAN+SOC single point with band energies (9 atoms, 5×5×5 k-mesh, with a search for the band edges over many further k-points): 7 s on 16 vCPUs (AMD EPYC)."]}}